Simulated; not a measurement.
{"formula": "MgCdO2", "space_group": "R3m", "property": "point defect", "of": {"defect": "Cd vacancy"}, "method": {"name": "r²SCAN supercell at one k-point, searched from several starting structures in PBEsol, corrected for its size, and set against HSE06's band edges", "program": "VASP 6.6.1, with our DFT code for the band edges and the permittivity, and pydefect 0.10.1 for the correction"}, "notes": ["Charges from +4 to −2 were calculated, in a supercell of 64 atoms whose images lie 9.6 Å apart. There, at one mean-value k-point, away from Γ, VASP relaxed 33 defect structures with PBEsol, and then, with r²SCAN, the best at each charge that the defect held. A relaxation stops, often at its first step in the second functional, once it is predicted to gain under 4 meV more in the first or 8 meV in the second, and that gain is counted. One that runs out of steps may have up to 50 meV left. The size correction (after Kumagai and Oba) uses a static permittivity of 7.1 to 8.0 by axis.", "At a charge of 0 or above, the vacancy's holes can bond the anions around it in many ways. So further starting structures brought those anions together, or moved one towards the empty site. The most promising new structures, if any, were also relaxed in r²SCAN, and count where it finds them clearly lower. A still lower one isn't ruled out.", "Only the nearest neighbours are listed, so longer bonds may be left out.", "The remaining notes are on the crystal's structure and ground state.", "The gap of an oxide of Zn, Cd, In or tetravalent Sn in r²SCAN is often half the real one."], "caution": "Some of these results are doubtful; see the notes after them.", "structure": {"cell": {"a": 3.37, "c": 17.02}, "sites": [["Mg", "3a", 0, 0, 0], ["Cd", "3a", 0, 0, 0.4965], ["O", "3a", 0, 0, 0.3676], ["O", "3a", 0, 0, 0.8858]], "relaxed_in": "r²SCAN", "starting_structure": "a calculated one from the Alexandria database"}, "values": {"stable_charges": null, "transition_levels": null, "formation_energy_with_fermi_level_at_valence_band_top_eV": null, "formation_energy_with_fermi_level_in_mid_gap_eV": null}, "ground_state": {"method": "r²SCAN", "program": "our DFT code", "energy_above_hull_meV_per_atom": 153, "magnetic_order": "none"}, "notes_on_the_results": {"notes": ["The band edges are HSE06's, by our DFT code, 2.2 eV apart. Aligned by the mean electrostatic potential, HSE06's valence-band top lies 0.71 eV below r²SCAN's, and its conduction-band bottom 0.26 eV above r²SCAN's, whose gap is 1.20 eV with the supercell's settings. Unless it is said below, a deep level stays put while those edges move, so its depth changes by that edge's shift.", "The defect's levels aren't settled, since at a charge of +2 a run didn't finish or didn't settle.", "The study goes on without counting those runs of the defect, so none of the numbers below is settled. That leaves no calculated state at a charge of +2, though one there may be stable. It may lie far lower, so any formation energy below may be far too high, and any charge beyond those that were calculated is a guess. As the Fermi level rises through the gap, the defect's charge goes from +3 to +1, then −1, then −2. (+3/+1) isn't settled: at a charge of +2, a state that holds its electron may be missing. Whatever that state's energy, the charges +3 and +1 cross 0.31 eV above the valence-band top and 1.86 eV below the conduction-band bottom. The charge of +1 may not be stable at all, since the state at a charge of +2 may lie lower. (+1/−1) isn't settled: it comes out 0.80 eV above the valence-band top and 1.38 eV below the conduction-band bottom, but would move towards the trapped hole's level by as much as that one is too deep, divided by its change of charge. The crossing (+1/−2) doesn't depend on that, and lies 1.14 eV above the valence-band top. (−1/−2) lies 1.83 eV above the valence-band top and 0.34 eV below the conduction-band bottom: its hole traps itself on a single O (one with 3 Mg neighbours). That comes from the closed shell's own orbital, counted from the band edge, which avoids the self-interaction that spreads such a carrier. This level moves with that edge, so HSE06's shift is no part of its depth.", "At a charge of −2, its 4 nearest O (at first 2.17 to 2.19 Å away) move about 0.05 Å outwards. At a charge of +1, with one unpaired electron and 76% of the atoms' spin on two O, one O atom nearby moves 1.4 Å, and then has 1 O at 1.44 Å. At a charge of +3, with one unpaired electron and 68% of the atoms' spin on one O, one O atom nearby moves 2.1 Å, into the empty site, and then has 2 O at 1.46 Å. At a charge of −1 the defect has the trapped hole. 83% of its orbital is on one O. The O's 3 bonds to Mg, of 1.94 Å, lengthen by 0.11 Å.", "Formation energy, not settled: 4.05 eV with the Fermi level in mid-gap (2.92 eV at the valence-band top and 2.62 eV at the conduction-band bottom), under the conditions of growth that favour the defect most, with a chemical potential, counted from the element at 0 K, of −1.41 eV for Cd, in equilibrium with O₂ gas at 1000 K and 1 bar and solid CdO from the Materials Project. Under the conditions that favour it least, it costs 1.41 eV more. These energies put the crystal 153 meV per atom above its competing phases of other formulas, so it is taken as level with them, which narrows the chemical potentials' range or fixes them.", "At a charge of +1 the defect can capture an electron from the conduction-band bottom, which frees 1.19 eV. Its luminescence isn't settled, since its levels aren't, so these numbers are only for information. The atoms then move, by 5.1 amu^½ Å in mass-weighted distance, and give 0.71 eV to phonons, so the emission peaks at 0.48 eV. Of that relaxation, 0.22 eV is the correction for the cell's size, mostly for the ions' polarisation beyond it. The motion and its forces are only those within the cell. By the forces that set off that motion, the phonons' mean energy is 51 meV, and so the Huang–Rhys factor is 14. That makes the band 0.45 eV wide at half its height in the cold, and 0.52 eV at 300 K. The two states' parabolas cross 0.08 eV up, which is the classical barrier to capture without light. Any error in HSE06's gap passes into these energies. This capture is at the level (+1/0), 0.98 eV above the valence-band top and 1.19 eV below the conduction-band bottom. That isn't among the levels above, since the state at a charge of 0 misses being stable by 0.18 eV where it comes nearest. In that state, its 4 nearest O (at first 2.17 to 2.19 Å away) move by up to 0.2 Å outwards and 0.5 Å inwards, and two O have formed a bond of 1.52 Å.", "The remaining notes are on the crystal's structure and ground state.", "Another structure of this formula, one from OQMD in space group R-3m, lies 95 meV per atom below the crystal."], "on_the_method": {"known_error": "This sort of defect wasn't checked systematically, but donors' levels deeper than 0.1 eV were 0.4 eV from measured ones on average, and anion vacancies' 0.6 eV; formation energies were 0.5 eV off for Schottky and Frenkel pairs, nearly all in halides, and a like calculation of neutral oxygen vacancies was 0.8 eV off."}}, "run_times": {"this_property": ["Our DFT code, r²SCAN single point (4 atoms, 196 k-points): 5 s on 4 vCPUs (Intel Xeon).", "Our DFT code, HSE06 single point (4 atoms, 256 k-points): 11 s on 16 vCPUs (Intel Xeon).", "Our DFT code, r²SCAN single point with band energies (4 atoms, 432 k-points, bands at 4 k-points): 5 s on 4 vCPUs (Intel Xeon).", "Our DFT code, r²SCAN DFPT Γ-point phonons, permittivity and Born charges with their ground state (4 atoms, 500 k-points, further k-points of its own for the field's response): 18 s on 16 vCPUs (Intel Xeon).", "pydefect, finite-size charge corrections, 42 runs: 1 to 5 s each on 4 vCPUs, summing to 1.8 min.", "Its runs, timed or not, include those on the perfect crystal, and any on an element, but not those behind its hull of competing phases."]}}